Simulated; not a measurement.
{"series": "On chlorides, heavier halides and chlorinated surfaces, a metal atom takes 1 NH₂ in exchange for the surface's halide", "what_changes": "the surface", "about": "These values are gathered from the members' own records, and the series may have further members that aren't given here. A pair of members is compared in the methods that have both. The methods disagree on it if two put it in opposite orders, each by more than any stated margin, and it's otherwise too close to tell if one is within that margin. Signs are counted likewise. A percentage is null where the mean size is within the margin. Agreement between methods doesn't show that they're right.", "quantities": [{"quantity": "the energy to take up the last ligand from its acid, in eV"}, {"quantity": "the energy for the atom to leave with its ligands, in eV"}, {"quantity": "the energy of the whole removal from this site, in eV"}, {"quantity": "the energy of the whole removal from the bulk crystal, in eV", "methods_and_checks": ["A model of a step in thermal atomic layer etching. Materials and reagents are varied systematically, so this pair needn't be a known or workable etch. Each value is the energy of its equation's right side less the left, so a large positive one is a very unfavourable step. What isn't in square brackets is a gas. Each gas is the one written molecule, though some would condense or form dimers, as those of Al and Ga do strongly. Plane-wave PAW DFT, with no zero-point terms. Learned potentials proposed the structures, r²SCAN+rVV10 converged them, and any other method is a single point on those. RPBE has no dispersion term, so can put a state that dispersion binds, as it does a large adsorbed molecule, far too high. This sort missed our check against the temperatures at which chlorosilanes and TiCl₄ begin to etch fluoride powders, which tests only an order. Over 17 cases, the energy of an atom's whole removal from one flat face in r²SCAN+rVV10 put 28 of 38 like pairs (74%) in the measured order, where the mark was 75% and chance gives 50%. Those cases rest on seven slabs, and no other ligand or sort of surface was tested. With two or more ligands on the atom, one search alone can miss a far lower form. "], "members": [{"member": "CuCl(110)", "note": "[Cu's share of the crystal] + NH₃ → Cu(NH₂) + HCl. It doesn't depend on the face. Its own record lists a doubt.", "r²SCAN+rVV10": 4.01, "HSE06-D3(BJ)": 4.07, "rev-vdW-DF2": 3.42, "RPBE": 2.6, "ωB97M-V": 3.86}, {"member": "CuCl₂(001)", "note": "[Cu's share of the crystal] + NH₃ → CuCl(NH₂) + HCl. It doesn't depend on the face.", "r²SCAN+rVV10": 2.49, "HSE06-D3(BJ)": 2.65, "rev-vdW-DF2": 1.99, "RPBE": 1.0}, {"member": "LaCl₃(10-10)", "note": "[La's share of the crystal] + NH₃ → LaCl₂(NH₂) + HCl. It doesn't depend on the face.", "r²SCAN+rVV10": 4.88, "HSE06-D3(BJ)": 5.01, "rev-vdW-DF2": 4.48, "RPBE": 2.8, "ωB97M-V": 5.13}, {"member": "MgCl₂(10-14)", "note": "[Mg's share of the crystal] + NH₃ → MgCl(NH₂) + HCl. It doesn't depend on the face.", "r²SCAN+rVV10": 4.22, "HSE06-D3(BJ)": 4.29, "rev-vdW-DF2": 3.83, "RPBE": 2.98, "ωB97M-V": 4.17}, {"member": "MnCl₂(10-14)", "note": "[Mn's share of the crystal] + NH₃ → MnCl(NH₂) + HCl. It doesn't depend on the face.", "r²SCAN+rVV10": 3.62, "HSE06-D3(BJ)": 3.76, "rev-vdW-DF2": 3.1, "RPBE": 2.12, "ωB97M-V": 3.81}, {"member": "NiCl₂(10-14)", "note": "[Ni's share of the crystal] + NH₃ → NiCl(NH₂) + HCl. It doesn't depend on the face.", "r²SCAN+rVV10": 3.57, "HSE06-D3(BJ)": 3.54, "rev-vdW-DF2": 2.92, "RPBE": 1.8, "ωB97M-V": 3.6}], "agreement": {"margin": 0.03, "all methods but RPBE": {"on_each_member's_sign": {"agree": 6, "disagree": 0}, "on_each_pair's_order": {"agree": 15, "disagree": 0}}, "all methods": {"on_each_member's_sign": {"agree": 6, "disagree": 0}, "on_each_pair's_order": {"agree": 14, "disagree": 1}}, "HSE06-D3(BJ) against r²SCAN+rVV10": {"on_each_member's_sign": {"agree": 6, "disagree": 0}, "on_each_pair's_order": {"agree": 15, "disagree": 0}, "mean_difference": 0.0883, "mean_absolute_difference_as_percent_of_the_mean_size": 2.6, "mean_absolute_difference_in_changes_between_members_as_percent_of_their_mean_size": 8.7}, "rev-vdW-DF2 against r²SCAN+rVV10": {"on_each_member's_sign": {"agree": 6, "disagree": 0}, "on_each_pair's_order": {"agree": 15, "disagree": 0}, "mean_difference": -0.508, "mean_absolute_difference_as_percent_of_the_mean_size": 13.4, "mean_absolute_difference_in_changes_between_members_as_percent_of_their_mean_size": 13.2}, "ωB97M-V against r²SCAN+rVV10": {"on_each_member's_sign": {"agree": 5, "disagree": 0}, "on_each_pair's_order": {"agree": 10, "disagree": 0}, "mean_difference": 0.054, "mean_absolute_difference_as_percent_of_the_mean_size": 3.3, "mean_absolute_difference_in_changes_between_members_as_percent_of_their_mean_size": 32.3}, "RPBE against r²SCAN+rVV10": {"on_each_member's_sign": {"agree": 6, "disagree": 0}, "on_each_pair's_order": {"agree": 14, "disagree": 1}, "mean_difference": -1.58, "mean_absolute_difference_as_percent_of_the_mean_size": 41.6, "mean_absolute_difference_in_changes_between_members_as_percent_of_their_mean_size": 37.0}}}]}